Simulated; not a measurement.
{"material": "amorphous Ta₈₈Si₁₂ oxide", "family": "optical oxide films and glasses", "design": {"base": "Ta", "second": "Si", "second_percent": 12, "third": null, "third_percent": 0, "fourth": null, "fourth_percent": 0}, "nominal_atomic_percent": {"O": 70.93, "Si": 3.49, "Ta": 25.58}, "method": "One cell of this glass, which learned potentials quenched from the melt and DFT then relaxed. One cell's values scatter about the glass's. Springs kept the hot anions from pairing. So fast a quench leaves more disorder than a real glass has, and the composition may really crystallise or unmix. VASP then calculated the cells in r²SCAN+rVV10 at one k-point, without spin. A cell counts as relaxed if no force is over 0.15 eV/Å. A learned potential proposes how the ions follow a strain or a field, and directions in which it slides are pinned. That can leave one cell's modulus a fifth too high. The moduli are Voigt's averages, an upper bound. Neighbours are counted within 1.32 times the cation's usual distance to its three nearest anions, and their means are over the cations. The mean bond length averages each kind of bond's median. The formation energy is from the elements' crystals and molecules, whose runs had their own cutoff and k-meshes, with no correction. The electrons' responses are plain r²SCAN's. The spectrum is of independent electrons on a finer mesh, with the empty bands raised by HSE06's shift. Tauc's line is fitted where α is 30,000 to 200,000 per cm, and no gap is given where it ends well below the cells' lowest transitions. The index is at 633 nm, from ε∞ in a finite field, with that spectrum's dispersion.", "check_against_measurements": {"summary": "Against measurements on dense films and bulk glasses of oxides and oxynitrides, this method's mean error, and its root-mean-square error in a change, were: density 1% low and 5% (45 cases); Young's modulus 18% low and 21% (29 cases); index 1% high and 3% (34 cases); dielectric constant κ 3% low and 37% (76 cases); Tauc gap 13% low and 23% (31 cases, and 1 with no value). Over amorphous materials of all sorts, they were 1% high and 2% for 50 bond lengths, and 1% high and 13% for 53 coordination numbers. No formation energy or thermal conductivity was compared.", "properties": {"density": {"bar": "met", "least_change_taken_as_resolved": "12%"}, "Young's modulus": {"bar": "missed, with an error in a change of 21% (23% among films), against a bar of 11% and 64% for predicting no change", "least_change_taken_as_resolved": "26%"}, "refractive index": {"bar": "missed, with an error in a change of 4.1% among films, against a bar of 3.5% and 19% for predicting no change", "least_change_taken_as_resolved": "7%"}, "dielectric constant κ": {"bar": "missed, with an error in a change of 37% (45% among films), against a bar of 15% and 90% for predicting no change", "least_change_taken_as_resolved": "57%"}, "Tauc gap": {"bar": "missed, with an error in a change of 23%, against a bar of 9% and 39% for predicting no change", "least_change_taken_as_resolved": "26%"}, "mean bond length": {"bar": "missed, with an error in a change of 2.7% among films, against a bar of 2% and 22% for predicting no change", "least_change_taken_as_resolved": "4%"}, "mean coordination number": {"bar": "missed, with an error in a change of 13% (15% among films), against a bar of 10% and 69% for predicting no change", "least_change_taken_as_resolved": "17%"}}}, "atoms_in_the_cell": {"O": 73, "Si": 4, "Ta": 26}, "density_g_per_cm3": 6.645, "youngs_modulus_gpa": 78.125, "mean_coordination": 5.2, "mean_bond_length_angstrom": 1.907, "formation_energy_ev_per_atom": -3.012, "bulk_modulus_gpa": 49.814, "shear_modulus_gpa": 31.537, "failures": [], "structure_from_the_learned_potential": {"cubic_cell_side_angstrom": 11.483, "positions_angstrom": {"O": [[10.515, 0.758, 0.933], [8.325, 0.789, 2.748], [4.014, 0.858, 8.577], [8.62, 5.992, 9.279], [4.304, 10.637, 2.06], [5.579, 0.886, 6.319], [0.991, 9.619, 0.617], [8.422, 5.426, 3.801], [6.561, 8.1, 6.675], [11.423, 7.096, 5.341], [4.696, 4.142, 9.258], [8.728, 2.56, 4.721], [4.908, 10.118, 7.712], [2.536, 7.405, 4.381], [7.127, 6.619, 1.545], [1.064, 7.05, 7.681], [8.688, 10.123, 11.148], [9.637, 10.062, 2.534], [11.022, 5.137, 9.647], [9.716, 7.78, 1.124], [0.25, 3.372, 0.286], [7.34, 3.936, 10.652], [4.843, 9.892, 4.816], [9.476, 5.118, 0.751], [5.045, 6.07, 11.332], [0.632, 0.801, 6.164], [1.939, 10.278, 3.233], [10.693, 3.208, 2.54], [1.855, 4.602, 9.444], [2.016, 5.558, 2.64], [5.709, 8.397, 2.884], [0.033, 7.923, 10.229], [0.779, 7.842, 2.478], [6.132, 10.991, 9.918], [7.664, 1.222, 0.248], [3.08, 4.301, 0.4], [7.765, 3.701, 6.957], [9.733, 9.872, 5.319], [5.056, 3.027, 1.686], [9.928, 3.004, 9.923], [5.465, 8.603, 0.198], [6.448, 2.102, 8.616], [1.668, 3.246, 2.306], [8.742, 6.631, 6.452], [7.536, 3.307, 1.899], [1.94, 0.802, 1.339], [6.95, 10.387, 1.428], [9.121, 7.791, 3.748], [5.866, 0.927, 3.674], [4.766, 3.34, 6.597], [3.56, 3.241, 4.053], [1.381, 9.694, 5.833], [9.764, 1.961, 6.929], [9.183, 8.622, 7.962], [0.384, 0.851, 3.59], [6.354, 5.747, 7.931], [0.415, 2.163, 8.353], [10.75, 5.755, 3.017], [4.607, 5.628, 2.531], [10.128, 4.408, 5.841], [2.729, 6.859, 10.02], [7.638, 11.023, 7.491], [3.182, 0.777, 4.922], [1.966, 2.039, 10.34], [3.248, 10.8, 11.028], [10.584, 11.243, 7.937], [3.276, 7.827, 1.774], [7.087, 8.298, 9.504], [4.983, 1.861, 11.026], [7.511, 9.964, 4.101], [0.592, 6.116, 0.463], [6.143, 3.259, 4.481], [3.406, 7.85, 6.727]], "Si": [[11.124, 1.208, 7.343], [2.208, 7.182, 2.815], [9.073, 3.197, 6.163], [9.009, 9.425, 3.89]], "Ta": [[6.556, 2.663, 0.336], [9.248, 10.205, 7.132], [5.858, 10.291, 3.107], [7.409, 2.279, 3.452], [3.625, 4.029, 2.332], [8.876, 11.286, 1.217], [9.784, 6.101, 5.037], [0.286, 1.774, 1.979], [3.691, 5.222, 10.417], [0.027, 7.975, 0.72], [0.489, 3.28, 9.888], [0.952, 6.511, 9.441], [2.502, 10.53, 1.399], [6.013, 3.825, 7.848], [1.588, 11.38, 4.76], [9.159, 4.617, 10.431], [0.342, 4.701, 1.862], [5.892, 0.355, 8.083], [5.193, 7.204, 1.506], [8.821, 6.353, 2.181], [4.921, 8.908, 6.378], [3.493, 1.009, 10.322], [6.84, 9.605, 10.882], [7.649, 7.137, 8.05], [1.584, 7.865, 5.958], [4.757, 2.079, 5.021]]}}, "structure_relaxed_by_dft": {"cubic_cell_side_angstrom": 11.436, "positions_angstrom": {"O": [[10.481, 0.746, 0.876], [8.236, 0.802, 2.709], [3.978, 0.846, 8.587], [8.587, 5.984, 9.246], [4.324, 10.63, 2.038], [5.551, 0.883, 6.309], [0.914, 9.623, 0.633], [8.38, 5.378, 3.811], [6.581, 8.098, 6.622], [11.435, 7.018, 5.302], [4.687, 4.125, 9.244], [8.7, 2.577, 4.656], [4.879, 10.056, 7.697], [2.554, 7.405, 4.34], [7.068, 6.608, 1.57], [1.067, 7.027, 7.682], [8.662, 10.093, 11.076], [9.625, 10.041, 2.534], [10.963, 5.107, 9.582], [9.601, 7.746, 1.124], [0.29, 3.356, 0.272], [7.298, 3.912, 10.533], [4.827, 9.898, 4.809], [9.433, 5.078, 0.732], [5.039, 6.03, 11.327], [0.596, 0.771, 6.076], [1.978, 10.17, 3.217], [10.673, 3.16, 2.504], [1.858, 4.593, 9.427], [1.996, 5.555, 2.611], [5.653, 8.391, 2.905], [11.426, 7.94, 10.179], [0.715, 7.811, 2.463], [6.058, 10.969, 9.927], [7.6, 1.216, 0.232], [3.062, 4.276, 0.418], [7.744, 3.678, 6.926], [9.72, 9.849, 5.326], [5.06, 3.031, 1.734], [9.903, 2.954, 9.859], [5.401, 8.576, 0.195], [6.427, 2.087, 8.625], [1.681, 3.22, 2.313], [8.753, 6.609, 6.452], [7.527, 3.345, 1.821], [2.005, 0.756, 1.279], [6.949, 10.303, 1.427], [9.109, 7.744, 3.757], [5.832, 0.946, 3.672], [4.74, 3.34, 6.598], [3.533, 3.281, 4.088], [1.417, 9.639, 5.835], [9.689, 1.889, 6.858], [9.174, 8.6, 7.971], [0.4, 0.777, 3.493], [6.331, 5.742, 7.896], [0.436, 2.261, 8.179], [10.695, 5.715, 2.988], [4.549, 5.659, 2.568], [10.118, 4.373, 5.831], [2.719, 6.861, 10.02], [7.606, 10.98, 7.518], [3.167, 0.786, 4.886], [1.856, 1.923, 10.253], [3.236, 10.622, 10.946], [10.593, 11.219, 7.973], [3.209, 7.877, 1.729], [7.043, 8.283, 9.46], [4.88, 1.835, 11.047], [7.503, 9.917, 4.099], [0.578, 6.121, 0.425], [6.118, 3.277, 4.469], [3.444, 7.745, 6.702]], "Si": [[11.084, 1.202, 7.283], [2.165, 7.191, 2.79], [9.044, 3.169, 6.117], [9.009, 9.384, 3.897]], "Ta": [[6.495, 2.662, 0.297], [9.24, 10.191, 7.15], [5.854, 10.298, 3.131], [7.366, 2.333, 3.395], [3.597, 4.031, 2.354], [8.84, 11.238, 1.201], [9.775, 6.07, 5.023], [0.326, 1.737, 1.904], [3.676, 5.212, 10.391], [11.396, 7.982, 0.707], [0.486, 3.253, 9.8], [0.937, 6.502, 9.45], [2.535, 10.401, 1.371], [6.009, 3.818, 7.841], [1.593, 11.3, 4.716], [9.119, 4.579, 10.362], [0.346, 4.67, 1.833], [5.856, 0.344, 8.079], [5.157, 7.199, 1.531], [8.768, 6.297, 2.179], [4.917, 8.86, 6.344], [3.422, 0.931, 10.33], [6.795, 9.573, 10.854], [7.638, 7.133, 8.015], [1.621, 7.807, 5.955], [4.733, 2.087, 5.026]]}}, "run_times": ["melt and quench on the learned potential PET-MAD-S 1.6, 3 runs (100 atoms): 4,510 to 5,282 s each on 4 vCPUs (AMD EPYC, Intel Xeon).", "r²SCAN+rVV10 relaxation in VASP, 6 runs (100 to 103 atoms): 357 to 2,614 s each on 16 vCPUs (AMD EPYC, Intel Xeon).", "r²SCAN response to a field in VASP, 4 runs (100 to 103 atoms): 1,114 to 2,013 s each on 16 vCPUs (AMD EPYC, Intel Xeon).", "r²SCAN response to a field in VASP (again, by damped steps, as the Born charges had missed their sum rule), 2 runs (100 atoms): 4,191 to 5,110 s each on 16 vCPUs (AMD EPYC).", "r²SCAN+rVV10 force constants in VASP, 4 runs (100 to 103 atoms): 669 to 755 s each on 16 vCPUs (AMD EPYC).", "r²SCAN+rVV10 elastic constants in VASP, 6 runs (100 to 103 atoms): 776 to 1,667 s each on 16 vCPUs (AMD EPYC, Intel Xeon).", "HSE06 levels in VASP, 4 runs (100 to 103 atoms): 207 to 348 s each on 16 vCPUs (AMD EPYC, Intel Xeon).", "r²SCAN optical spectrum in VASP, 4 runs (100 to 103 atoms): 574 to 977 s each on 16 vCPUs (AMD EPYC, Intel Xeon).", "melt and quench on the learned potential PET-MAD-S 1.6 (with VASP's single points, to correct its pressure), 3 runs (103 atoms): 5,629 to 8,581 s each on 4 vCPUs (AMD EPYC)."]}